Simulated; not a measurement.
{"formula": "HfZrRh2Sb2", "space_group": "R3m", "property": "relaxed structure and formation energy", "method": {"name": "r²SCAN", "program": "dft", "known_error": "On compounds other than oxides and halides in our tests, it missed measured formation enthalpies by 0.06 eV per atom and volumes by 1.6% on average. Its competing phases and elements may have used one too. Put on one zero, their energies agreed within 0.13 meV per atom in nine of ten, but about one magnetic run in fifty ended in another state."}, "notes": ["A learned potential took the relaxation's first steps, and DFT finished it. No distortion of lower symmetry was looked for, except any that an order of spins or orbitals brings, so the crystal may be unstable against one.", "The values with spin–orbit coupling rest on a further run, with no atom moved. All the others leave it out.", "The hull is built from a list of measured and predicted phases of these elements, in the same method. Most of those were relaxed by a learned potential and then loosely by DFT, which in a few left the potential's cell as it was.", "In our tests the cohesive energies of 22 transition metals missed by 0.4 eV per atom on average, and a compound carries its elements' errors in proportion.", "A label such as Rh1 counts that element's sites, in the structure's order.", "The formation energy is relative to hcp Hf, ω-Zr (lower in r²SCAN than its usual form), fcc Rh and rhombohedral Sb.", "Our list of phases has no other structure of this formula, so none was compared.", "The gap in r²SCAN is typically 20 to 30% too narrow, by our tests."], "values": {"formation_energy_eV_per_atom": -1.098, "energy_above_hull_meV_per_atom": 0, "cohesive_energy_eV_per_atom": 5.77, "band_gap_eV": 1.26, "gap_is_direct": false, "least_direct_gap_eV": 1.73, "density_g_per_cm3": 9.64, "volume_Å3_per_atom": 20.65, "magnetic_order": "none", "formation_energy_with_spin_orbit_eV_per_atom": -1.094, "band_gap_with_spin_orbit_eV": 1.23, "least_direct_gap_with_spin_orbit_eV": 1.7, "dimensions_of_bonding": 3, "is_polar": true, "nearest_neighbours_Å": {"Rh–Sb": 2.7, "Hf–Rh": 2.71, "Zr–Rh": 2.72}, "neighbours": {"Hf": "4 Rh (1 at 2.71 and 3 at 2.72 Å) and 6 Sb at 3.14 Å", "Zr": "4 Rh (3 at 2.72 and 1 at 2.73 Å) and 6 Sb (3 at 3.14 and 3 at 3.15 Å)", "Rh1": "1 Hf at 2.71 Å, 4 Sb (3 at 2.72 and 1 at 2.74 Å) and 3 Zr at 2.72 Å", "Rh2": "4 Sb (1 at 2.70 and 3 at 2.72 Å), 3 Hf at 2.72 Å and 1 Zr at 2.73 Å", "Sb1": "4 Rh (3 at 2.72 and 1 at 2.74 Å), 3 Hf at 3.14 Å and 3 Zr at 3.15 Å", "Sb2": "4 Rh (1 at 2.70 and 3 at 2.72 Å), 3 Hf at 3.14 Å and 3 Zr at 3.14 Å"}, "lowest_mixture_of_other_formulas": [{"formula": "HfRhSb", "space_group": "F-43m", "share_of_atoms": 0.5, "formation_energy_eV_per_atom": -1.057}, {"formula": "ZrRhSb", "space_group": "F-43m", "share_of_atoms": 0.5, "formation_energy_eV_per_atom": -1.138, "structure_is_from": "the Materials Project"}], "energy_above_that_mixture_meV_per_atom": 0}, "structure": {"cell": {"a": 4.441, "c": 21.761}, "sites": [["Hf", "3a", 0, 0, 0], ["Zr", "3a", 0, 0, 0.4999], ["Rh", "3a", 0, 0, 0.1245], ["Rh", "3a", 0, 0, 0.6254], ["Sb", "3a", 0, 0, 0.2504], ["Sb", "3a", 0, 0, 0.7496]], "relaxed_in": "r²SCAN", "before_relaxation": {"source": "a calculated one from the Alexandria database", "space_group": "R3m", "cell": {"a": 4.465, "c": 21.881}, "sites": [["Hf", "3a", 0, 0, 0], ["Zr", "3a", 0, 0, 0.4998], ["Rh", "3a", 0, 0, 0.1241], ["Rh", "3a", 0, 0, 0.6256], ["Sb", "3a", 0, 0, 0.2502], ["Sb", "3a", 0, 0, 0.7496]]}}, "notes_on_the_results": {"notes": ["No moments survive from a start with parallel spins.", "The band gap is indirect, from Γ to the zone-boundary point k = (0, 0.5, 1). The least direct gap lies at the zone-boundary point k = (0, 0.5, 1). Here k is in the reciprocal axes of the conventional cell."]}, "run_times": {"relaxation_and_ground_state": ["The learned potential PET-MAD, first guess at the structure, which DFT may not use (6 atoms): 14 s on 4 vCPUs (Intel Xeon).", "r²SCAN single point, 3 runs (6 atoms): from 9 s (49 k-points) to 14 s (108 k-points, spin-polarised) on 4 vCPUs, summing to 34 s.", "r²SCAN relaxation (6 atoms, 108 k-points, 4 steps): 13 s on 4 vCPUs (AMD EPYC).", "r²SCAN single point with band energies, 2 runs (6 atoms, 108 k-points): 10 s (bands at 8 k-points) and 15 s (bands at 69 k-points) on 4 vCPUs (AMD EPYC).", "r²SCAN+SOC single point with band energies (6 atoms, 49 k-points, bands at 10 k-points): 28 s on 4 vCPUs (Intel Xeon).", "Together these used 7.6 vCPU-minutes."]}}